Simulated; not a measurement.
{"formula": "HgTi2I6", "space_group": "C2/m", "property": "effective masses", "method": {"name": "r²SCAN+U+rVV10 without spin–orbit coupling or phonons, as the bare bands' conductivity masses, averaged over each edge's carriers at 300 K", "program": "The DFT code and BoltzTraP2 26.3.1"}, "notes": ["A carrier's mass is the harmonic mean over directions.", "The distance to the next band is the least at one k-point, among the states within 0.1 eV of the edge.", "A density-of-states mass is that of one band with both spins which would hold as many carriers.", "Spin–orbit coupling on its heavy atoms can change the masses markedly.", "The moments are held in their order, which a real crystal may have lost at 300 K. Another order, even of nearly the same energy, can halve or double a heavy mass.", "These masses can depend strongly on the U, and with the same U two codes differed by a quarter in one of our tests. Real carriers in such a crystal may hop as small polarons, which are left out.", "Coordinates of k are in the reciprocal axes of the conventional cell.", "The remaining notes are on the crystal's structure and ground state.", "In our tests on five chlorides and bromides, the gap in r²SCAN with a U was up to 1.5 eV too narrow.", "r²SCAN+U+rVV10 can choose the wrong magnetic order, or give one to a crystal that really has none.", "A U can give moments to a compound with one d electron that really has none, as it does the metal SrVO₃, and VO₂, whose ions really pair.", "With a U, an order of the d orbitals can distort a crystal far more than it really does."], "caution": "Some of these results are doubtful; see the notes after them.", "values": {"electron_mass_mₑ": 4.7, "electron_masses_by_direction_mₑ": {"along b": 3.4, "at 12° from [101]": 4.3, "along [10−1]": 9.0}, "electron_density_of_states_mass_mₑ": 4.0, "effective_density_of_conduction_states_at_300_K_per_cm3": 2e+20, "conduction_bottom_at": "near k = (0.15, 1, −0.1)", "distance_to_the_next_conduction_band_of_its_spin_eV": 0.0, "distance_to_the_conduction_bottom_of_the_other_spin_eV": 0.6, "hole_mass_mₑ": 0.53, "hole_masses_by_direction_mₑ": {"along c": 0.35, "along b": 0.69, "along a": 0.73}, "hole_density_of_states_mass_mₑ": 0.44, "effective_density_of_valence_states_at_300_K_per_cm3": 7.4e+18, "valence_top_at": "zone-boundary point k = (0, 0, 0.5)", "distance_to_the_next_valence_band_of_its_spin_eV": 0.53, "distance_to_the_valence_top_of_the_other_spin_eV": 0.02}, "structure": {"cell": {"a": 7.053, "b": 12.506, "c": 8.585, "beta": 91.93}, "sites": [["Hg", "2a", 0, 0, 0], ["Ti", "4h", 0, 0.3372, 0.5], ["I", "4i", 0.3618, 0, 0.6923], ["I", "8j", 0.1734, 0.1773, 0.3099]], "relaxed_in": "r²SCAN+U+rVV10 (U = 1.4 eV on Ti)", "starting_structure": "a calculated one from the Alexandria database"}, "ground_state": {"method": "r²SCAN+U+rVV10", "program": "dft", "energy_above_hull_meV_per_atom": 84, "magnetic_order": "ferromagnetic", "kind_of_order_is_decided_in_this_method": false}, "notes_on_the_results": {"notes": ["The remaining notes are on the crystal's structure and ground state.", "The crystal's relaxation began in space group P-31m with 9 atoms in the primitive cell, and didn't keep that symmetry.", "The crystal's strongest bonds, judged by their lengths, formed layers before its relaxation, and now form a three-dimensional network.", "The magnetic order is undecided, since the lowest states are too close to rank with confidence."], "on_the_method": {"known_error": "We have no test on magnets or on bands as narrow as its electrons', whose masses depend strongly on the functional and the U, and whose real carriers often hop as small polarons."}}, "run_times": {"this_property": ["r²SCAN+U+rVV10 single point with band energies, 7 runs (9 atoms, 108 k-points, spin-polarised): from 11 s (bands at 1 k-point) to 2.2 min (bands at 320 k-points) on 16 vCPUs, summing to 7.2 min.", "BoltzTraP2, band interpolation and Boltzmann transport (9 atoms, 6 bands, 651 irreducible k-points): 21 s on 4 vCPUs (AMD EPYC).", "Together these used 2.0 vCPU-hours."]}}